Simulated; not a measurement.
{"formula": "AcFe2Cl8", "space_group": "P-1", "property": "effective masses", "method": {"name": "r²SCAN+U+rVV10 without spin–orbit coupling or phonons, as the bare bands' conductivity masses, averaged over each edge's carriers at 300 K", "program": "The DFT code and BoltzTraP2 26.3.1"}, "notes": ["A carrier's mass is the harmonic mean over directions.", "The distance to the next band is the least at one k-point, among the states within 0.1 eV of the edge.", "A density-of-states mass is that of one band with both spins which would hold as many carriers.", "The moments are held in their order, which a real crystal may have lost at 300 K. Another order, even of nearly the same energy, can halve or double a heavy mass.", "Values are capped at 50 mₑ. A heavier mass is only rough, and the interpolation's noise can make it far too light.", "These masses can depend strongly on the U, and with the same U two codes differed by a quarter in one of our tests. Real carriers in such a crystal may hop as small polarons, which are left out.", "Coordinates of k are in the reciprocal axes of the conventional cell.", "The remaining notes are on the crystal's structure and ground state.", "In our tests on five chlorides and bromides, the gap in r²SCAN with a U was up to 1.5 eV too narrow.", "r²SCAN+U+rVV10 can choose the wrong magnetic order, or give one to a crystal that really has none.", "With a U, an order of the d orbitals can distort a crystal far more than it really does."], "caution": "Some of these results are doubtful; see the notes after them.", "values": {"electron_mass_mₑ": 33, "electron_masses_by_direction_mₑ": {"along a": 19, "normal to the ac plane": 29, "normal to the ab plane": "over 50"}, "electron_density_of_states_mass_mₑ": 10, "effective_density_of_conduction_states_at_300_K_per_cm3": 8e+20, "conduction_bottom_at": "Γ", "distance_to_the_next_conduction_band_of_its_spin_eV": 0.0, "distance_to_the_conduction_bottom_of_the_other_spin_eV": 2.13, "hole_mass_mₑ": 12, "hole_masses_by_direction_mₑ": {"along [1−10]": 4.1, "at 5° from [110]": "over 50", "normal to the ab plane": "over 50"}, "hole_density_of_states_mass_mₑ": 7.4, "effective_density_of_valence_states_at_300_K_per_cm3": 5.1e+20, "valence_top_at": "zone-boundary point k = (0.5, 0.5, 0)", "distance_to_the_next_valence_band_of_its_spin_eV": 0.22, "distance_to_the_valence_top_of_the_other_spin_eV": 0.54}, "structure": {"cell": {"a": 7.237, "b": 7.824, "c": 11.418, "alpha": 87.18, "beta": 81.44, "gamma": 67.91}, "sites": [["Fe", "2i", 0.1609, 0.3164, 0.4028], ["Fe", "2i", 0.1979, 0.1933, 0.932], ["Ac", "2i", 0.1545, 0.8372, 0.3006], ["Cl", "2i", 0.1112, 0.7985, 0.5785], ["Cl", "2i", 0.1203, 0.3632, 0.616], ["Cl", "2i", 0.1197, 0.6276, 0.0856], ["Cl", "2i", 0.2251, 0.9489, 0.8323], ["Cl", "2i", 0.2256, 0.1372, 0.1227], ["Cl", "2i", 0.3954, 0.4507, 0.3396], ["Cl", "2i", 0.3987, 0.0036, 0.3817], ["Cl", "2i", 0.4178, 0.3195, 0.863]], "relaxed_in": "r²SCAN+U+rVV10 (U = 2.5 eV on Fe)", "starting_structure": "a calculated one from the Alexandria database"}, "ground_state": {"method": "r²SCAN+U+rVV10", "program": "dft", "energy_above_hull_meV_per_atom": 81, "magnetic_order": "ferrimagnetic"}, "notes_on_the_results": {"notes": ["Electrons, whose edge lies at Γ: 18.8 mₑ along a, 28.8 normal to the ac plane and 310 normal to the ab plane, with a harmonic mean of 33.0. Their density-of-states mass, that of one band with both spins which would hold as many carriers as all their valleys do, is 10.1 mₑ. At the edge's own wavevector, the next band of its spin lies 0.09 eV higher. Among the states within 0.1 eV of the edge, that vertical distance falls to zero. The other spin's edge lies about 2.13 eV higher.", "Holes, whose edge lies at the zone-boundary point k = (0.5, 0.5, 0): 4.11 mₑ along [1−10], 460 at 5° from [110] and 6400 normal to the ab plane, with a harmonic mean of 12.2. Their density-of-states mass, that of one band with both spins which would hold as many carriers as all their valleys do, is 7.40 mₑ. At the edge's own wavevector, the next band of its spin lies 0.43 eV lower. Among the states within 0.1 eV of the edge, that vertical distance falls to about 0.22 eV. The other spin's edge lies about 0.54 eV lower.", "The remaining notes are on the crystal's structure and ground state.", "The crystal's relaxation began in space group C2/m with 11 atoms in the primitive cell, and didn't keep that symmetry.", "Against the structure on which the magnetic orders were first compared, the lowest one's relaxation strains the crystal by up to 20.8% and shifts atoms by up to 1.34 Å."], "on_the_method": {"known_error": "We have no test on magnets or on bands as narrow as its electrons' and holes', whose masses depend strongly on the functional and the U, and whose real carriers often hop as small polarons."}}, "run_times": {"this_property": ["r²SCAN+U+rVV10 single point with band energies, 4 runs (22 atoms, 75 k-points, spin-polarised): from 1.8 min (bands at 56 k-points) to 5.6 min (bands at 278 k-points) on 16 vCPUs, summing to 14 min.", "BoltzTraP2, band interpolation and Boltzmann transport (22 atoms, 12 bands, 298 irreducible k-points): 5 s on 4 vCPUs (AMD EPYC).", "Together these used 3.8 vCPU-hours."]}}